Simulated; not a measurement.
{"formula": "Co4Si", "space_group": "I4/m", "property": "magnetocrystalline anisotropy and orbital moments", "method": {"name": "r²SCAN with spin–orbit coupling, in the projected form, by second variation, summed by tetrahedra, without the spins' canting", "program": "dft", "known_error": "On 20 ferromagnetic metals in our tests, given their measured structures and orders, it had the measured easy direction for 16 and the anisotropy constant within a factor of two for 10, but another order can reverse its sign. r²SCAN has no unique form for spins that can tilt. On 60 random magnets with small cells, in the DFT code but with smearing, older PAW data and coarser k-meshes, the spin–orbit part in its multicollinear form, which we trust less, differed from the projected form's by a median of 21%, and had the other sign for 6."}, "notes": ["The anisotropy field is 2K/M, the magnetic hardness is √(K/μ₀M²), and the bound on the energy product is for a coercivity as large as that field.", "The anisotropy is for 0 K, and includes the dipolar energy. We haven't tested the orbital moments against measurements.", "The remaining notes are on the crystal's structure and ground state.", "r²SCAN puts the magnetic metals Cr, Fe and Co too low in energy beside many of their compounds, so one that has been made can seem unstable, most of all where that element is among its competing phases.", "r²SCAN can give a metal moments that are too large, or that the real one lacks, and can choose the wrong order."], "caution": "The crystal's structure or ground state is in some doubt; see the notes after the results.", "structure": {"cell": {"a": 5.488, "c": 3.594}, "sites": [["Co", "8h", 0.1972, 0.3969, 0], ["Si", "2a", 0, 0, 0]], "relaxed_in": "r²SCAN", "starting_structure": "a calculated one from the Alexandria database"}, "values": {"anisotropy_constant_MJ_per_m3": 0.29, "anisotropy_energy_meV_per_magnetic_atom": 0.024, "easy_axis": "c", "direction_is_clear_of_the_k_point_error": true, "anisotropy_field_T": 0.52, "magnetic_hardness_parameter": 0.43, "bound_on_the_energy_product_kJ_per_m3": 359, "spin_magnetisation_T": 1.39, "orbital_moments_μB": {"spins along c": {"Co": 0.061, "Si": -0.002}, "spins along a": {"Co": 0.061, "Si": -0.003}}}, "ground_state": {"method": "r²SCAN", "program": "dft", "energy_above_hull_meV_per_atom": 84, "magnetic_order": "ferromagnetic"}, "notes_on_the_results": {"notes": ["Spin–orbit coupling is added to the collinear state by second variation. In r²SCAN the spin moments within atomic spheres are Co 1.69 μB.", "The easy axis is c. Spins at right angles to it, along a, cost 0.0241 meV per magnetic atom more, so K = 0.286 MJ/m³, to within about 0.030 from the k-points and how they are summed.", "In meV per magnetic atom, the energy along a less that along c is made of +0.0199 from spin–orbit coupling in second variation with smearing, +0.0027 from removing the smearing and +0.0015 from the dipolar fields between the atoms (without a sample's shape). Half the change in each element's spin–orbit energy is Co +0.0190, Si +0.0002. That splits what two elements cause together equally between them, and would add up to the first part if second order were exact.", "Orbital moments are means over a site's atoms, projected on orthogonalised (Löwdin) atomic orbitals, in second variation, and positive where parallel to the atom's spin.", "The dipolar part is summed over the spin density of the run without spin–orbit coupling. It leaves out each atom's field on itself, taking an atom to be all the points that lie nearest to it.", "In its projected form, r²SCAN sees the spin density only along the direction that is being tested, so a tilt of the spins away from that direction has no exchange field. Symmetry lets the spins cant when they lie along some of these directions. The projected form leaves out the energy of that canting, which can exceed the whole anisotropy, and reverse its sign.", "The finest k-mesh has 9,720 points. The directions' energies are summed on it by tetrahedra, which have no smearing but converge more slowly with the k-mesh. The density, the spin and orbital moments and the elements' shares have a Gaussian smearing of 0.1 eV. The PAW data and the cutoff, of 561 eV, are the defaults of the DFT code.", "The remaining notes are on the crystal's structure and ground state.", "Another structure of this formula, one from Alexandria in space group P-1, lies 11 meV per atom below the crystal."]}, "run_times": {"this_property": ["r²SCAN single point (5 atoms, 1,215 k-points, spin-polarised): 42 s on 4 vCPUs (Intel Xeon).", "NumPy and SciPy, dipolar sum over the spin density: 4 s on 4 vCPUs (Intel Xeon).", "r²SCAN single point with force-theorem magnetic anisotropy, continued from the converged state (5 atoms, 1,215 k-points, 9,720-point k-mesh for the non-self-consistent bands, spin-polarised): 5.7 min on 4 vCPUs (Intel Xeon).", "Together these used 26 vCPU-minutes."]}}